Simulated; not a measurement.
{"formula": "CaY3Pt8", "space_group": "P3m1", "property": "relaxed structure and formation energy", "method": {"name": "r²SCAN", "program": "our DFT code", "known_error": "On alloys and other crystals with few anions or none in our tests, it missed measured formation enthalpies by 0.05 eV per atom and volumes by 1.5% on average. Its competing phases and elements may have used any of our builds. Put on one zero, their energies agreed within 0.13 meV per atom in nine of ten, but about one magnetic run in fifty ended in another state."}, "notes": ["A learned potential took the relaxation's first steps, and DFT finished it. No distortion of lower symmetry was looked for, except any that an order of spins or orbitals brings, so the crystal may be unstable against one.", "The values with spin–orbit coupling rest on a further run, with no atom moved. All the others leave it out. In our tests on six compounds, our DFT code and VASP differed by 0.01 eV per atom on average in the coupling's effect on the formation energy.", "The hull is built from a list of measured and predicted phases of these elements, in the same method. Most of those were relaxed by a learned potential and then loosely by DFT, which in a few left the potential's cell as it was.", "In our tests the cohesive energies of 22 transition metals missed by 0.4 eV per atom on average, and a compound carries its elements' errors in proportion.", "The states at the Fermi level are averaged over about 0.1 eV.", "A label such as Y1 counts that element's sites, in the structure's order.", "The formation energy is relative to fcc Ca, hcp Y (ferromagnetic in r²SCAN, unlike the real metal; the moments lower that metal by about 40 meV per Y atom) and fcc Pt.", "Our list of phases has no other structure of this formula, so none was compared."], "values": {"formation_energy_eV_per_atom": -1.081, "energy_above_hull_meV_per_atom": 87, "cohesive_energy_eV_per_atom": 6.07, "band_gap_eV": 0.0, "states_at_fermi_level_per_eV_per_atom": 0.54, "unenhanced_sommerfeld_coefficient_mJ_per_K2_per_mol_of_atoms": 1.28, "density_g_per_cm3": 13.8, "volume_Å3_per_atom": 18.72, "magnetic_order": "none", "formation_energy_with_spin_orbit_eV_per_atom": -1.064, "band_gap_with_spin_orbit_eV": 0.0, "states_at_fermi_level_with_spin_orbit_per_eV_per_atom": 0.57, "dimensions_of_bonding": 3, "is_polar": true, "nearest_neighbours_Å": {"Pt–Pt": 2.67, "Y–Pt": 3.12, "Ca–Pt": 3.16}, "neighbours": {"Ca": "12 Pt (3 at 3.16, 3 at 3.18 and 6 at 3.19 Å) and 4 Y (1 at 3.23 and 3 at 3.30 Å)", "Y1": "12 Pt (6 at 3.12, 3 at 3.20 and 3 at 3.23 Å), 1 Ca at 3.23 Å and 3 Y at 3.37 Å", "Y2": "12 Pt (6 at 3.14 and 6 at 3.19 Å) and 4 Y (1 at 3.29 and 3 at 3.37 Å)", "Y3": "12 Pt (3 at 3.15, 3 at 3.17 and 6 at 3.20 Å), 1 Y at 3.29 Å and 3 Ca at 3.30 Å", "Pt1": "6 Pt (3 at 2.70 and 3 at 2.71 Å) and 6 Y (3 at 3.19 and 3 at 3.20 Å) [icosahedron]", "Pt2": "6 Pt at 2.73 Å, 3 Y at 3.17 Å and 3 Ca at 3.18 Å [icosahedron]", "Pt3": "6 Pt at 2.67 to 2.75 Å, 4 Y (2 at 3.12, 1 at 3.15 and 1 at 3.19 Å) and 2 Ca at 3.19 Å [icosahedron]", "Pt4": "6 Pt at 2.67 to 2.75 Å, 5 Y (2 at 3.14, 2 at 3.20 and 1 at 3.23 Å) and 1 Ca at 3.16 Å [icosahedron]"}, "lowest_mixture_of_other_formulas": [{"formula": "YPt2", "space_group": "Cmcm", "share_of_atoms": 0.75, "formation_energy_eV_per_atom": -1.216, "structure_is_from": "our own calculations"}, {"formula": "CaPt2", "space_group": "Fd-3m", "share_of_atoms": 0.25, "formation_energy_eV_per_atom": -1.024, "structure_is_from": "the Materials Project"}], "energy_above_that_mixture_meV_per_atom": 87}, "structure": {"cell": {"a": 5.421, "c": 8.827}, "sites": [["Ca", "1a", 0, 0, 0], ["Y", "1a", 0, 0, 0.3664], ["Y", "1b", "1/3", "2/3", 0.5074], ["Y", "1b", "1/3", "2/3", 0.8799], ["Pt", "1c", "2/3", "1/3", 0.4394], ["Pt", "1c", "2/3", "1/3", 0.9394], ["Pt", "3d", 0.4977, 0.5023, 0.1908], ["Pt", "3d", 0.8356, 0.1644, 0.6875]], "relaxed_in": "r²SCAN", "before_relaxation": {"source": "a calculated one from the Alexandria database", "space_group": "P3m1", "cell": {"a": 5.46, "c": 8.882}, "sites": [["Ca", "1a", 0, 0, 0], ["Y", "1a", 0, 0, 0.3659], ["Y", "1b", "1/3", "2/3", 0.5066], ["Y", "1b", "1/3", "2/3", 0.879], ["Pt", "1c", "2/3", "1/3", 0.439], ["Pt", "1c", "2/3", "1/3", 0.9391], ["Pt", "3d", 0.4974, 0.5026, 0.1905], ["Pt", "3d", 0.8358, 0.1642, 0.687]]}}, "notes_on_the_results": {"notes": ["The YPt₂ in the mixture lies 45 meV per atom below a measured form, which is in space group Fd-3m (COD 2310882).", "No lower state came from starting with parallel spins."]}, "run_times": {"relaxation_and_ground_state": ["The learned potential PET-MAD, first guess at the structure, which DFT may not use (12 atoms): 20 s on 4 vCPUs (AMD EPYC).", "Our DFT code, r²SCAN single point, 5 runs (12 atoms): from 20 s (196 k-points, light settings) to 86 s (450 k-points) on 4 vCPUs (Intel Xeon), summing to 4.0 min.", "Our DFT code, r²SCAN relaxation (12 atoms, 240 k-points, 4 steps): 15 s on 16 vCPUs (Intel Xeon).", "Our DFT code, r²SCAN single point with band energies (12 atoms, 243 k-points, bands at 139 k-points): 34 s on 16 vCPUs (Intel Xeon).", "Our DFT code, r²SCAN single point with density of states (12 atoms, 108 k-points, 864-point k-mesh for the density of states): 13 s on 16 vCPUs (Intel Xeon).", "Our DFT code, r²SCAN+SOC single point with density of states (12 atoms, 108 k-points, 864-point k-mesh for the density of states): 65 s on 16 vCPUs (Intel Xeon).", "Together these used 51 vCPU-minutes."]}}